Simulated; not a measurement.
{"formula": "Ca2CoGe2", "space_group": "C2/m", "property": "magnetic ground state among collinear orders", "method": {"name": "r²SCAN", "program": "dft", "known_error": "On metals of V to Ni other than oxides and halides in our tests, it told rightly whether a magnet has a net moment or is an antiferromagnet in 82 of 96, made strong magnets' net moments 14% too large on average, and gave moments to 13 of 22 that have no magnetic order. Its competing phases and elements may have used any of our builds. Put on one zero, their energies agreed within 0.13 meV per atom in nine of ten, but about one magnetic run in fifty ended in another state."}, "notes": ["The moments are spins alone, and a site's is that within a sphere whose radius is about 0.4 of its atom's shortest bond.", "r²SCAN puts the magnetic metals Cr, Fe and Co too low in energy beside many of their compounds, so one that has been made can seem unstable, most of all where that element is among its competing phases.", "Plain r²SCAN's moments in the antiferromagnetic metals that we tested were about right where the measured ones are large, but 1 to 2 μB too high where those are about 2 μB or less. Plain r²SCAN also gives moments, small or large, to many metals that have no magnetic order."], "caution": "Some of these results are doubtful; see the notes after them.", "structure": {"cell": {"a": 10.848, "b": 4.296, "c": 10.367, "beta": 119.99}, "sites": [["Ca", "4i", 0.002, 0, 0.1713], ["Ca", "4i", 0.1844, 0, 0.6046], ["Co", "4i", 0.2779, 0, 0.1265], ["Ge", "4i", 0.3443, 0, 0.9364], ["Ge", "4i", 0.4966, 0, 0.6268]], "relaxed_in": "r²SCAN", "starting_structure": "a calculated one from the Open Quantum Materials Database"}, "values": {"magnetic_order": "antiferromagnetic", "kind_of_order_is_decided_in_this_method": true, "net_moment_μB_per_formula_unit": 0.0, "site_moments_μB": {"Co": [1.54, -1.54]}, "list_of_orders": [{"order": "the ground state's order (spins opposed in half of the Co–Co pairs at 3.24 Å, none at 5.27 Å and all at 6.74 Å)", "energy_meV_per_magnetic_atom": -63}, {"order": "spins opposed in half of the Co–Co pairs at 3.24 Å, all at 5.27 Å and all at 6.74 Å", "energy_meV_per_magnetic_atom": -59}, {"order": "spins opposed in half of the Co–Co pairs at 3.24 Å, none at 5.27 Å and none at 6.74 Å", "energy_meV_per_magnetic_atom": -46}, {"order": "spins opposed in half of the Co–Co pairs at 3.24 Å, all at 5.27 Å and none at 6.74 Å", "energy_meV_per_magnetic_atom": -43}, {"order": "spins opposed in all of the Co–Co pairs at 3.24 Å, all at 5.27 Å and none at 6.74 Å", "energy_meV_per_magnetic_atom": -23}, {"order": "parallel spins", "energy_meV_per_magnetic_atom": 0}]}, "ground_state": {"method": "r²SCAN", "program": "dft", "energy_above_hull_meV_per_atom": 77}, "notes_on_the_results": {"notes": ["By their coarse meshes of k-points, the list's energies can be several meV off.", "Spins are opposed in half of the Co–Co pairs at 3.21 Å and in all at 4.30 Å. The spins form alternating (1 1 −2) layers, 3.3 Å apart.", "This is the lowest state found from 13 collinear starts. The list's distances and energies, per Co, are from rougher runs with fewer k-points, on the structure relaxed from parallel spins. With the two compared states relaxed and with the full k-points, this state lies 75 meV per Co below parallel spins. The list leaves out further states, from −23 up.", "In its magnetic order, a distortion shifts atoms by up to 0.04 Å, which is averaged out in the structure that is given."]}}